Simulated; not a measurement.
{"series": "The ions of HfClₙ(OMe)2, in the gas", "what_changes": "the number of Cl ligands, n", "about": "These values are gathered from the members' own records, and the series may have further members that aren't given here. A pair of members is compared in the methods that have both. The methods disagree on it if two put it in opposite orders, each by more than any stated margin, and it's otherwise too close to tell if one is within that margin. Signs are counted likewise. A percentage is null where the mean size is within the margin. Agreement between methods doesn't show that they're right.", "quantities": [{"quantity": "the vertical ionisation energy, in eV", "methods_and_checks": ["Single points in PySCF, in a triple-zeta basis with diffuse functions (quadruple zeta for CCSD(T)), on ωB97X-D3(BJ) structures, with a shared spin–orbit shift and, unless the value is vertical, zero-point energy. A member may never have been made. The check that follows covers only the members that are marked as within it. On 24 measured vertical ionisation energies of transition metals' compounds (d⁰ and d¹⁰ halides and oxides, metallocenes and two carbonyls), ωB97M-V is off by a mean of 0.22 eV (2.3%), which passes the limit of 5% that was set beforehand, as do its trends."], "members": [{"member": "Hf(OMe)2", "ωB97M-V": 6.79, "PBE0-D3(BJ)": 6.52, "r²SCAN-D4": 6.34, "B2GP-PLYP-D3(BJ)": 6.6, "CCSD(T)": 6.77}, {"member": "HfCl(OMe)2", "ωB97M-V": 6.76, "PBE0-D3(BJ)": 6.81, "r²SCAN-D4": 6.87, "B2GP-PLYP-D3(BJ)": 6.72, "CCSD(T)": 6.75}, {"member": "HfCl2(OMe)2", "ωB97M-V": 10.73, "PBE0-D3(BJ)": 10.19, "r²SCAN-D4": 9.79, "B2GP-PLYP-D3(BJ)": 10.67, "CCSD(T)": 10.86}], "agreement": {"margin": 0.05, "all methods": {"on_each_member's_sign": {"agree": 3, "disagree": 0}, "on_each_pair's_order": {"agree": 2, "disagree": 0, "too_close_to_tell": 1}}, "PBE0-D3(BJ) against ωB97M-V": {"on_each_member's_sign": {"agree": 3, "disagree": 0}, "on_each_pair's_order": {"agree": 2, "disagree": 0, "too_close_to_tell": 1}, "mean_difference": -0.253, "mean_absolute_difference_as_percent_of_the_mean_size": 3.5, "mean_absolute_difference_in_changes_between_members_as_percent_of_their_mean_size": 14.9}, "r²SCAN-D4 against ωB97M-V": {"on_each_member's_sign": {"agree": 3, "disagree": 0}, "on_each_pair's_order": {"agree": 2, "disagree": 0, "too_close_to_tell": 1}, "mean_difference": -0.427, "mean_absolute_difference_as_percent_of_the_mean_size": 6.2, "mean_absolute_difference_in_changes_between_members_as_percent_of_their_mean_size": 26.4}, "B2GP-PLYP-D3(BJ) against ωB97M-V": {"on_each_member's_sign": {"agree": 3, "disagree": 0}, "on_each_pair's_order": {"agree": 2, "disagree": 0, "too_close_to_tell": 1}, "mean_difference": -0.0967, "mean_absolute_difference_as_percent_of_the_mean_size": 1.2, "mean_absolute_difference_in_changes_between_members_as_percent_of_their_mean_size": 3.8}, "CCSD(T) against ωB97M-V": {"on_each_member's_sign": {"agree": 3, "disagree": 0}, "on_each_pair's_order": {"agree": 2, "disagree": 0, "too_close_to_tell": 1}, "mean_difference": 0.0333, "mean_absolute_difference_as_percent_of_the_mean_size": 0.7, "mean_absolute_difference_in_changes_between_members_as_percent_of_their_mean_size": 3.8}}}, {"quantity": "the adiabatic ionisation energy, in eV", "methods_and_checks": ["Single points in PySCF, in a triple-zeta basis with diffuse functions (quadruple zeta for CCSD(T)), on ωB97X-D3(BJ) structures, with a shared spin–orbit shift and, unless the value is vertical, zero-point energy. A member may never have been made. Each ion has the lowest form that any start reached. Other isomers weren't searched for, and may lie lower. The check that follows covers only the members that are marked as within it. On 23 measured adiabatic ionisation energies of transition metals' compounds (small oxides, carbonyls, Cp compounds and three monofluorides), ωB97M-V is off by a mean of 0.22 eV (2.9%), which passes the limit of 5% that was set beforehand, as do its trends."], "members": [{"member": "Hf(OMe)2", "ωB97M-V": 6.32, "PBE0-D3(BJ)": 6.01, "r²SCAN-D4": 5.74, "B2GP-PLYP-D3(BJ)": 6.15, "CCSD(T)": 6.35}, {"member": "HfCl(OMe)2", "ωB97M-V": 6.5, "PBE0-D3(BJ)": 6.51, "r²SCAN-D4": 6.53, "B2GP-PLYP-D3(BJ)": 6.46, "CCSD(T)": 6.52}, {"member": "HfCl2(OMe)2", "ωB97M-V": 10.08, "PBE0-D3(BJ)": 9.9, "r²SCAN-D4": 9.76, "B2GP-PLYP-D3(BJ)": 10.18, "CCSD(T)": 10.25}], "agreement": {"margin": 0.05, "all methods": {"on_each_member's_sign": {"agree": 3, "disagree": 0}, "on_each_pair's_order": {"agree": 3, "disagree": 0}}, "PBE0-D3(BJ) against ωB97M-V": {"on_each_member's_sign": {"agree": 3, "disagree": 0}, "on_each_pair's_order": {"agree": 3, "disagree": 0}, "mean_difference": -0.16, "mean_absolute_difference_as_percent_of_the_mean_size": 2.2, "mean_absolute_difference_in_changes_between_members_as_percent_of_their_mean_size": 8.5}, "r²SCAN-D4 against ωB97M-V": {"on_each_member's_sign": {"agree": 3, "disagree": 0}, "on_each_pair's_order": {"agree": 3, "disagree": 0}, "mean_difference": -0.29, "mean_absolute_difference_as_percent_of_the_mean_size": 4.1, "mean_absolute_difference_in_changes_between_members_as_percent_of_their_mean_size": 16.2}, "B2GP-PLYP-D3(BJ) against ωB97M-V": {"on_each_member's_sign": {"agree": 3, "disagree": 0}, "on_each_pair's_order": {"agree": 3, "disagree": 0}, "mean_difference": -0.0367, "mean_absolute_difference_as_percent_of_the_mean_size": 1.4, "mean_absolute_difference_in_changes_between_members_as_percent_of_their_mean_size": 7.2}, "CCSD(T) against ωB97M-V": {"on_each_member's_sign": {"agree": 3, "disagree": 0}, "on_each_pair's_order": {"agree": 3, "disagree": 0}, "mean_difference": 0.0733, "mean_absolute_difference_as_percent_of_the_mean_size": 1.0, "mean_absolute_difference_in_changes_between_members_as_percent_of_their_mean_size": 4.0}}}, {"quantity": "the adiabatic electron affinity, in eV", "methods_and_checks": ["Single points in PySCF, in a triple-zeta basis with diffuse functions (quadruple zeta for CCSD(T)), on ωB97X-D3(BJ) structures, with a shared spin–orbit shift and, unless the value is vertical, zero-point energy. A member may never have been made. Each ion has the lowest form that any start reached. Other isomers weren't searched for, and may lie lower. The check that follows covers only the members that are marked as within it. On 36 measured adiabatic electron affinities of transition metals' compounds (mostly oxides and carbonyls, with only two halides), ωB97M-V is off by a mean of 0.20 eV (9.8%), which passes the limit of 12% that was set beforehand, as do its trends."], "members": [{"member": "Hf(OMe)2", "ωB97M-V": 0.1, "PBE0-D3(BJ)": 0.26, "r²SCAN-D4": 0.49, "B2GP-PLYP-D3(BJ)": 0.1, "CCSD(T)": 0.12}, {"member": "HfCl(OMe)2", "ωB97M-V": 0.62, "PBE0-D3(BJ)": 0.54, "r²SCAN-D4": 0.46, "B2GP-PLYP-D3(BJ)": 0.64, "CCSD(T)": 0.75}, {"member": "HfCl2(OMe)2", "ωB97M-V": 0.13, "PBE0-D3(BJ)": 0.13, "r²SCAN-D4": 0.19, "B2GP-PLYP-D3(BJ)": 0.05, "CCSD(T)": 0.13}], "agreement": {"margin": 0.05, "all methods": {"on_each_member's_sign": {"agree": 2, "disagree": 0, "too_close_to_tell": 1}, "on_each_pair's_order": {"agree": 1, "disagree": 0, "too_close_to_tell": 2}}, "PBE0-D3(BJ) against ωB97M-V": {"on_each_member's_sign": {"agree": 3, "disagree": 0}, "on_each_pair's_order": {"agree": 2, "disagree": 0, "too_close_to_tell": 1}, "mean_difference": 0.0267, "mean_absolute_difference_as_percent_of_the_mean_size": 28.2, "mean_absolute_difference_in_changes_between_members_as_percent_of_their_mean_size": 46.2}, "r²SCAN-D4 against ωB97M-V": {"on_each_member's_sign": {"agree": 3, "disagree": 0}, "on_each_pair's_order": {"agree": 1, "disagree": 0, "too_close_to_tell": 2}, "mean_difference": 0.0967, "mean_absolute_difference_as_percent_of_the_mean_size": 71.8, "mean_absolute_difference_in_changes_between_members_as_percent_of_their_mean_size": 105.8}, "B2GP-PLYP-D3(BJ) against ωB97M-V": {"on_each_member's_sign": {"agree": 2, "disagree": 0, "too_close_to_tell": 1}, "on_each_pair's_order": {"agree": 2, "disagree": 0, "too_close_to_tell": 1}, "mean_difference": -0.02, "mean_absolute_difference_as_percent_of_the_mean_size": 11.8, "mean_absolute_difference_in_changes_between_members_as_percent_of_their_mean_size": 19.2}, "CCSD(T) against ωB97M-V": {"on_each_member's_sign": {"agree": 3, "disagree": 0}, "on_each_pair's_order": {"agree": 2, "disagree": 0, "too_close_to_tell": 1}, "mean_difference": 0.05, "mean_absolute_difference_as_percent_of_the_mean_size": 17.6, "mean_absolute_difference_in_changes_between_members_as_percent_of_their_mean_size": 25.0}}}, {"quantity": "the peak of the total cross section for ionisation by electrons, in Å²", "methods_and_checks": ["The binary-encounter-Bethe (BEB) model, on PySCF's Hartree–Fock orbitals with its threshold moved to DFT's ionisation energy, or on G₀W₀'s levels from ωB97X-D3(BJ). Both have core potentials beyond Ne. On 1 measured peak cross section of a transition metal's compound, BEB on Hartree–Fock's levels is off by 0.30 Å² (2.0%), but that is too few to judge."], "members": [{"member": "Hf(OMe)2", "BEB on Hartree–Fock's levels": 13.6, "BEB on G₀W₀'s levels": 15.5}, {"member": "HfCl(OMe)2", "BEB on Hartree–Fock's levels": 15.7, "BEB on G₀W₀'s levels": 18.0}, {"member": "HfCl2(OMe)2", "BEB on Hartree–Fock's levels": 17.8, "BEB on G₀W₀'s levels": 20.4}], "agreement": {"BEB on G₀W₀'s levels against BEB on Hartree–Fock's levels": {"on_each_member's_sign": {"agree": 3, "disagree": 0}, "on_each_pair's_order": {"agree": 3, "disagree": 0}, "mean_difference": 2.27, "mean_absolute_difference_as_percent_of_the_mean_size": 14.4, "mean_absolute_difference_in_changes_between_members_as_percent_of_their_mean_size": 16.7}}}, {"quantity": "the mean static electronic polarisability, in Å³", "methods_and_checks": ["ωB97M-V without its VV10 term, in PySCF, with all electrons in x2c-TZVPPall and diffuse functions. The polarisability is the electronic part alone, from the dipole in small static fields. The check that follows covers only the members that are marked as within it. On 16 measured polarisabilities (of hydrides, halides, three metallocenes and OsO4), ωB97M-V is off by a mean of 0.31 Å³ (3.6%), which passes the limit of 6% that was set beforehand, as do its trends."], "members": [{"member": "Hf(OMe)2", "ωB97M-V": 16.3}, {"member": "HfCl(OMe)2", "ωB97M-V": 14.8}, {"member": "HfCl2(OMe)2", "ωB97M-V": 15.3}]}]}